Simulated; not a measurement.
{"formula": "AuInSn", "space_group": "F-43m", "property": "plasma frequency and Fermi velocity", "method": {"name": "r²SCAN", "program": "The DFT code and BoltzTraP2 26.3.1", "known_error": "In our tests on 28 metals, its plasma frequencies missed the measured ones by 13% in the median and were mostly too high, most of all in the magnets Fe and FeSn, at 1.7 and 2.6 times the measured."}, "notes": ["BoltzTraP2 interpolated the bands from 104 irreducible k-points. The sums over the Fermi surface are at 300 K, without spin–orbit coupling. The plasma frequency is Drude's, unscreened. All electrons are taken to have one mean free path λ, which isn't calculated. Correlations that make electrons heavier are left out.", "The remaining notes are on the crystal's structure and ground state.", "r²SCAN puts grey tin, the reference for Sn, about 0.1 eV per atom too far below white tin, the metal (against the real difference in Mehl et al., arXiv:2010.07168). So a metal's formation energy can be about 0.1 eV too high for each Sn atom, as our fit to measured intermetallics also finds, with a wide scatter. That changes its energy above the hull only where elemental Sn is a competing phase."], "structure": {"cell": {"a": 6.639}, "sites": [["Au", "4a", 0, 0, 0], ["In", "4c", 0.25, 0.25, 0.25], ["Sn", "4d", 0.75, 0.75, 0.75]], "relaxed_in": "r²SCAN", "starting_structure": "a calculated one from the Alexandria database"}, "values": {"plasma_frequency_eV": 6.75, "rms_fermi_velocity_1e5_m_per_s": 11.7, "resistivity_times_mean_free_path_1e-16_ohm_m2": 13.1}, "ground_state": {"method": "r²SCAN", "program": "dft", "energy_above_hull_meV_per_atom": 14, "magnetic_order": "none"}, "notes_on_the_results": {"notes": ["On their own k-mesh, these sums have 0.31 states per eV and atom at the Fermi level."]}, "run_times": {"this_property": ["r²SCAN single point with band energies, 3 runs (3 atoms, 9×9×9 k-mesh): from 7 s (bands at 45 k-points) to 13 s (bands at 320 k-points) on 4 vCPUs (AMD EPYC), summing to 29 s.", "BoltzTraP2, band interpolation and Boltzmann transport, 2 runs (3 atoms, 3 bands): 7 s (45 irreducible k-points) and 7 s (104 irreducible k-points) on 4 vCPUs (AMD EPYC).", "Together these used 2.9 vCPU-minutes."]}}